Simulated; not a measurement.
{"formula": "Ba2Ca3", "space_group": "Cmce", "property": "orbital make-up of the electronic states", "method": {"name": "r²SCAN, with Löwdin's projections of the states", "program": "our DFT code", "known_error": "In our tests on 61 crystals, our DFT code and VASP agreed within 0.05 eV on a centre and 1 point on a share nine times in ten, but another choice of orbitals often changes a share by 10 to 60% of itself, and typically moves a centre by 0.1 eV, or by 0.3 for an early metal's d and 0.7 for a metal's p."}, "notes": ["Our DFT code projects the states on free atoms' orbitals, made orthogonal by Löwdin's method, and our own script averages over energy, so counts and shares are approximate.", "A shell's centre is the mean energy of the middle 80% of its filled states, over all its element's atoms, and its marks are the means around their 10% and 90% points. Its count includes its share of the bonds, so a formally empty shell has one too.", "Energies are from the Fermi level, and states are counted down to −17 eV. A shell may have gaps between its marks, so its centre is a mean and needn't be a level. Weight in a distant band can pull a mark far out, and the centre too.", "Densities of states are of both spins, and are converged to about 5%, except beside narrow peaks and in dips. Those at the Fermi level are averaged over about 0.1 eV, so beside a steep edge they take in its tail.", "The rest of the states lies in shells that aren't named, such as most elements' outer s, or in no orbital, as between the atoms. Most metals' empty p shells aren't projected on, so their neighbours' counts and shares take in part of that weight.", "The empty d shells of Ba and Ca are projected on for the shares, and not for the counts.", "The d shells of Ba and Ca are wide enough to take in part of the neighbours' states, so their weight at the Fermi level can be too high.", "These states are calculated without spin–orbit coupling, which would split Ba 5p."], "caution": "The crystal's structure or ground state is in some doubt; see the notes after the results.", "values": {"filled_shells": {"Ba 5p": {"electrons_per_atom": 6.0, "centre_eV": -14.74, "lower_mark_eV": -14.9, "upper_mark_eV": -14.6}}, "states_at_the_fermi_level_per_eV_per_atom": 0.69, "mean_states_per_eV_per_atom_in_ranges_from_the_fermi_level": {"−1.5 to 0 eV": 0.88, "−0.3 to 0 eV": 0.93, "0 to 0.3 eV": 1.26, "0 to 1.5 eV": 1.67}, "shares_at_the_fermi_level_percent": {"Ba 5d": 39, "Ca 3d": 37, "the rest": 24}, "states_at_the_fermi_level_per_eV_per_atom_of_its_element": {"Ba 5d": 0.68, "Ca 3d": 0.42}}, "structure": {"cell": {"a": 6.398, "b": 14.338, "c": 11.734}, "sites": [["Ba", "8f", 0, 0.2122, 0.372], ["Ca", "4a", 0, 0, 0], ["Ca", "8f", 0, 0.0621, 0.6642]], "relaxed_in": "r²SCAN", "starting_structure": "a calculated one from the Alexandria database"}, "ground_state": {"method": "r²SCAN", "program": "our DFT code", "energy_above_hull_meV_per_atom": 62, "magnetic_order": "antiferromagnetic"}, "notes_on_the_results": {"notes": ["Within 1.5 eV of the Fermi level the density of states, per eV and atom and averaged over about 0.1 eV, is highest (2.23) at +0.75 eV. Within 1.5 eV of the Fermi level it is lowest (0.49) at −1.35 eV.", "The remaining notes are on the crystal's structure and ground state.", "Only some starts reach its moments, and DFT often gives such a metal moments that the real one lacks, so this one's may not be real."]}, "run_times": {"this_property": ["Our DFT code, r²SCAN single point with density of states, 4 runs (10 atoms, 108 k-points, 726-point k-mesh for the density of states, spin-polarised): 9.3 to 13 min each on 16 vCPUs (AMD EPYC), summing to 45 min.", "Of these, the runs added for the analysis of the shells (methods run: r²SCAN) used 6.5 vCPU-hours.", "Of these, the runs added for the analysis of the Fermi level (methods run: r²SCAN) used 5.6 vCPU-hours.", "A calculation may also rest on runs that weren't added for it."]}}